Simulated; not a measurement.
{"formula": "InZrCl5", "space_group": "C2/c", "property": "orbital make-up of the electronic states", "method": {"name": "r²SCAN+rVV10, with Löwdin's projections of the states", "program": "our DFT code", "known_error": "In our tests on 61 crystals, our DFT code and VASP agreed within 0.05 eV on a centre and 1 point on a share nine times in ten, but another choice of orbitals often changes a share by 10 to 60% of itself, and typically moves a centre by 0.1 eV, or by 0.3 for an early metal's d and 0.7 for a metal's p."}, "notes": ["Our DFT code projects the states on free atoms' orbitals, made orthogonal by Löwdin's method, and our own script averages over energy, so counts and shares are approximate.", "A shell's centre is the mean energy of the middle 80% of its filled states, over all its element's atoms, and its marks are the means around their 10% and 90% points. Its count includes its share of the bonds, so a formally empty shell has one too.", "Energies are from the valence-band top, and states are counted down to −17 eV. A shell may have gaps between its marks, so its centre is a mean and needn't be a level. Weight in a distant band can pull a mark far out, and the centre too.", "The shares of the highest filled and the lowest empty state are means over any states that are degenerate with them. Those within 0.3 eV can differ, since a flatter band nearby can outweigh that state.", "The rest of the states lies in shells that aren't named, such as most elements' outer s, or in no orbital, as between the atoms. Most metals' empty p shells aren't projected on, so their neighbours' counts and shares take in part of that weight.", "These states are calculated without spin–orbit coupling, which would split In 5p.", "The remaining notes are on the crystal's structure and ground state.", "The gap of a halide in r²SCAN+rVV10 is typically 25 to 35% too narrow, by our tests."], "caution": "The crystal's structure or ground state is in some doubt; see the notes after the results.", "structure": {"cell": {"a": 11.521, "b": 7.237, "c": 10.298, "beta": 114.35}, "sites": [["In", "4e", 0, 0.4934, 0.25], ["Zr", "4a", 0, 0, 0], ["Cl", "4e", 0, 0.0463, 0.25], ["Cl", "8f", 0.1147, 0.2926, 1.0336], ["Cl", "8f", 0.1967, 0.168, 0.6147]], "relaxed_in": "r²SCAN+rVV10", "starting_structure": "a calculated one from the Alexandria database"}, "values": {"filled_shells": {"In 5s": {"electrons_per_atom": 2.0, "centre_eV": -1.63, "lower_mark_eV": -4.4, "upper_mark_eV": -0.1}, "In 5p": {"electrons_per_atom": 0.7, "centre_eV": null, "lower_mark_eV": null, "upper_mark_eV": -1.8}, "Zr 4d": {"electrons_per_atom": 2.4, "centre_eV": null, "lower_mark_eV": null, "upper_mark_eV": -1.9}, "Cl 3p": {"electrons_per_atom": 5.4, "centre_eV": -2.56, "lower_mark_eV": -4.2, "upper_mark_eV": -1.2}}, "shares_within_0.3_eV_of_the_valence_band_top_percent": {"In 5s": 51, "Cl 3p": 45, "Zr 4d": 3, "the rest": 2}, "shares_within_0.3_eV_of_the_conduction_band_bottom_percent": {"Zr 4d": 80, "Cl 3p": 14, "In 5p": 4, "the rest": 3}, "shares_of_the_highest_filled_state_percent": {"In 5s": 50, "Cl 3p": 49, "the rest": 1}, "shares_of_the_lowest_empty_state_percent": {"Zr 4d": 81, "Cl 3p": 12, "In 5p": 5, "the rest": 3}}, "ground_state": {"method": "r²SCAN+rVV10", "program": "our DFT code", "energy_above_hull_meV_per_atom": 70, "magnetic_order": "none"}, "notes_on_the_results": {"notes": ["Part of In 5p lies far down, among the s bands, which pull its lower mark down to −14.9 eV, and can pull its centre too, which comes out at −5.54 eV, so neither is given as a value.", "Part of Zr 4d lies far down, among the s bands, which pull its lower mark down to −12.7 eV, and can pull its centre too, which comes out at −4.20 eV, so neither is given as a value.", "The remaining notes are on the crystal's structure and ground state.", "The crystal's relaxation moved far from the starting structure."]}, "run_times": {"this_property": ["Our DFT code, r²SCAN+rVV10 single point with density of states (14 atoms, 5×5×5 k-mesh, 10×10×10 k-mesh for the density of states): 95 s on 16 vCPUs (Intel Xeon)."]}}